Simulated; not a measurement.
{"formula": "C10H18N8S2", "space_group": "C2/c", "property": "refractive index and optical absorption", "method": {"name": "r²SCAN+rVV10 by independent particles, moved to HSE06's gap, without excitons, local fields, phonons or spin–orbit coupling", "program": "dft", "known_error": "In our tests on three crystals of molecules or rare-gas atoms the refractive index was 6 to 9% too high, partly because their relaxed cells are denser than the measured ones."}, "notes": ["Local fields, which are strong in a molecule or a molecular ion, would lower the index most along its bonds, and can halve the birefringence.", "The onsets rest on HSE06's gap, which is too narrow in such crystals, and leave out excitons, which lower a real edge and so take back much of that error, or reverse it. In our two tests, that gap lay 0.3 and 0.4 eV above the measured edge of absorption.", "The remaining notes are on the crystal's structure and ground state.", "In a crystal of molecules, the gap in r²SCAN+rVV10 was typically 35 to 45% narrower than by G₀W₀ in our tests."], "structure": {"cell": {"a": 17.876, "b": 9.517, "c": 9.305, "beta": 116.19}, "sites": [["C", "8f", -0.0013, 0.1235, 0.167], ["C", "8f", 0.0439, 0.2446, 0.5962], ["C", "8f", 0.0455, 0.2509, 0.4346], ["C", "8f", 0.1944, 0.3491, 0.7994], ["C", "8f", 0.2482, 0.4658, 0.5148], ["H", "8f", 0.0203, 0.2453, 0.9185], ["H", "8f", 0.0151, 0.348, 0.3747], ["H", "8f", 0.0329, 0.028, 0.3966], ["H", "8f", 0.0623, 0.1196, 0.1782], ["H", "8f", 0.0754, 0.1517, 0.665], ["H", "8f", 0.11, 0.2546, 0.4511], ["H", "8f", 0.1943, 0.0399, 0.3749], ["H", "8f", 0.1959, 0.486, 0.5423], ["H", "8f", 0.2387, 0.3688, 0.4467], ["N", "8f", 0.1715, 0.1442, 0.048], ["N", "8f", 0.1882, 0.2464, 0.1486], ["N", "8f", 0.2291, 0.2454, 0.7538], ["N", "8f", 0.2448, 0.0825, 0.078], ["S", "8f", 0.0909, 0.3965, 0.7228]], "relaxed_in": "r²SCAN+rVV10", "starting_structure": "a measured one from the Crystallography Open Database"}, "values": {"refractive_index_at_long_wavelengths": 1.71, "electronic_permittivity": 2.94, "refractive_index_at_589_nm": 1.74, "refractive_index_at_589_nm_by_polarisation": {"at 8° from c": 1.65, "along b": 1.71, "nearly perpendicular to the bc plane": 1.85}, "birefringence_at_long_wavelengths": 0.18, "birefringence_at_589_nm": 0.199, "abbe_number": 38, "onset_of_direct_absorption_at_1_per_μm_eV": 5.05, "onset_above_band_gap_eV": 0.1, "onset_of_direct_absorption_at_10_per_μm_eV": 5.12, "direct_absorption_at_589_nm_per_μm": 0, "efficiency_of_an_ideal_solar_cell_0.5_μm_thick_by_direct_absorption_percent": 0.0}, "ground_state": {"method": "r²SCAN+rVV10", "program": "dft", "energy_above_hull_meV_per_atom": 247, "magnetic_order": "none"}, "notes_on_the_results": {"notes": ["Every transition is moved up by 0.96 eV, which makes the least direct gap 4.95 eV, as in HSE06. That is also its band gap.", "The transition across r²SCAN+rVV10's least direct gap, at Γ, is forbidden or nearly so: its Kane energy 2|p|²/m is under 0.01 eV. The first transition at that point whose mean Kane energy is 1 eV or more lies 0.88 eV higher.", "Some polarisation reaches 1 per μm at 5.03 eV, and at 5.62 eV all of them do, a spread of 0.59 eV. The first polarisation lies at 47° from a and the last along b, 90° apart.", "Up to 12 eV, the mean ε₂, smoothed by 0.1 eV, has peaks of 1.1 at 5.2 eV, 1.7 at 5.9 eV, 2.7 at 7.4 eV and 2.5 at 8.1 eV.", "The remaining notes are on the crystal's structure and ground state.", "Its volume ends 8% smaller than in the measured structure from which it began. The calculation leaves out thermal and zero-point expansion."]}, "run_times": {"this_property": ["HSE06 single point with band energies (76 atoms, 8 k-points, bands at 2 k-points): 40 s on 32 vCPUs (Intel Xeon).", "r²SCAN+rVV10 single point with independent-particle optics (76 atoms, 24 k-points, 287 bands, k·p interpolation between the k-points): 41 s on 16 vCPUs (Intel Xeon).", "r²SCAN+rVV10 single point with independent-particle optics (76 atoms, 24 k-points, 1 k-point for the optics, 112 empty bands): 30 s on 16 vCPUs (AMD EPYC).", "Together these used 40 vCPU-minutes."]}}